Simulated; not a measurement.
{"formula": "CaLa2O4", "space_group": "Pnma", "property": "Seebeck coefficient against doping and temperature", "of": {"carriers": "holes"}, "method": {"name": "Boltzmann equation at a constant relaxation time, on HSE06's bands with spin–orbit coupling, as our own script fitted them to its levels and r²SCAN's", "program": "The DFT code and BoltzTraP2 26.3.1", "known_error": "In our only tests with gaps over 1 eV in r²SCAN, on three oxides and TiCoSb, whose gaps reach 2.2 eV, it fell short of all 14 measured coefficients, typically by a third. Our checks add no k-points between the lines that a note describes, so a value can occasionally be off by several times what they show, above all where many bands cross near an edge, as in a supercell."}, "notes": ["Each mass is that of one parabolic band with as many holes and the same conductivity or Seebeck coefficient.", "While one sign of carrier conducts, the coefficient depends on how the relaxation time changes with energy, and not on its length. The second set of values has scattering in proportion to the density of states, which in doped crystals missed measurements by more, nearly always falling short, and sometimes had the wrong sign.", "The highest power factor is sought among the dopings of 10¹⁷ to 10²¹ per cm³ that give the coefficient the carriers' own sign, and leave the Fermi level within 0.5 eV of the gap.", "Doping only moves the Fermi level in the static crystal's bands, which is crude at 10²¹ per cm³. Phonon drag and polarons are left out, and whether the crystal can be so doped or so heated isn't calculated.", "The remaining notes are on the crystal's structure and ground state.", "The gap in r²SCAN is typically 20 to 30% too narrow, by our tests."], "caution": "Some of these results are doubtful; see the notes after them.", "structure": {"cell": {"a": 10.267, "b": 3.614, "c": 11.965}, "sites": [["Ca", "4c", 0.2514, 0.25, 0.1394], ["La", "4c", 0.0643, 0.25, 0.8767], ["La", "4c", 0.1046, 0.25, 0.3914], ["O", "4c", 0.0587, 0.25, 0.5937], ["O", "4c", 0.2668, 0.25, 0.7946], ["O", "4c", 0.3358, 0.25, 0.504], ["O", "4c", 0.5389, 0.25, 0.302]], "relaxed_in": "r²SCAN", "starting_structure": "a guess, made by putting other elements into a known structure and scaling its cell"}, "values": {"net_doping_per_cm3": [1e+18, 1e+19, 1e+20, 1e+21], "seebeck_coefficient_microvolt_per_K": {"300 K": [624, 426, 233, 71], "600 K": [706, 507, 310, 125], "900 K": [758, 560, 363, 173]}, "seebeck_coefficient_with_scattering_by_density_of_states_microvolt_per_K": {"300 K": [572, 374, 184, 32], "600 K": [656, 458, 261, 75], "900 K": [707, 508, 310, 117]}, "seebeck_coefficient_by_axis_microvolt_per_K": {"a": {"300 K": [636, 438, 244, 72], "600 K": [706, 508, 310, 117], "900 K": [750, 552, 354, 159]}, "b": {"300 K": [622, 424, 230, 68], "600 K": [704, 506, 309, 125], "900 K": [757, 559, 361, 172]}, "c": {"300 K": [558, 360, 164, 92], "600 K": [716, 518, 329, 211], "900 K": [834, 636, 441, 270]}}, "conductivity_over_relaxation_time_1e18_per_ohm_m_s": {"300 K": [0.013, 0.13, 1.3, 8.9], "600 K": [0.0088, 0.087, 0.85, 6.6], "900 K": [0.0059, 0.058, 0.57, 4.8]}, "conductivity_over_relaxation_time_by_axis_1e18_per_ohm_m_s": {"a": {"300 K": [0.017, 0.17, 1.6, 13], "600 K": [0.012, 0.12, 1.1, 8.9], "900 K": [0.0077, 0.076, 0.75, 6.2]}, "b": {"300 K": [0.021, 0.21, 2.0, 13], "600 K": [0.013, 0.13, 1.3, 10], "900 K": [0.0089, 0.089, 0.87, 7.2]}, "c": {"300 K": [0.0025, 0.025, 0.2, 0.62], "600 K": [0.0012, 0.012, 0.11, 0.85], "900 K": [0.001, 0.01, 0.098, 0.93]}}, "fermi_level_below_the_valence_band_top_eV": {"300 K": [-0.13, -0.07, 0.0, 0.1], "600 K": [-0.32, -0.2, -0.08, 0.07], "900 K": [-0.54, -0.36, -0.18, 0.01]}, "conductivity_mass_in_electron_masses": {"300 K": [2.1, 2.1, 2.2, 3.2], "600 K": [3.2, 3.2, 3.3, 4.3], "900 K": [4.8, 4.8, 4.9, 5.9]}, "seebeck_mass_in_electron_masses": {"300 K": [2.7, 2.7, 2.7, 2.4], "600 K": [2.6, 2.6, 2.6, 2.4], "900 K": [2.6, 2.6, 2.6, 2.5]}, "highest_power_factor_over_relaxation_time_1e10_W_per_m_K2_s": {"300 K": 7.6, "600 K": 12, "900 K": 14}, "doping_at_that_power_factor_per_cm3": {"300 K": 2e+20, "600 K": 5e+20, "900 K": 8e+20}, "seebeck_coefficient_at_that_power_factor_microvolt_per_K": {"300 K": 167, "600 K": 184, "900 K": 188}, "gap_of_these_bands_eV": 4.49}, "ground_state": {"method": "r²SCAN", "program": "dft", "energy_above_hull_meV_per_atom": 131, "magnetic_order": "none"}, "notes_on_the_results": {"notes": ["The bands are r²SCAN's, corrected by a fit to HSE06's own levels at 38 k-points. Near the edges the fit misses a point that is left out of it by about 5 meV, on average.", "The bands have a gap of 4.49 eV, against a gap of 3.47 eV in r²SCAN with spin–orbit coupling. HSE06 places f bands only roughly, so these results would be unreliable if the narrow f bands of La lay near a band edge, which this calculation doesn't tell.", "Within 0.3 eV of their top, the valence bands have maxima at a point near k = (0, 0.42, 0) (2 valleys), at a point near k = (0, 0.44, 0) (2 valleys, 0.21 eV lower) and at the zone-boundary point k = (0.5, 0.5, 0.5) (one valley, 0.26 eV lower). Here k is in the reciprocal axes of the conventional cell. Valleys with a barrier of under 15 meV between them count as one. Where two bands cross, the interpolation can make the crossing look like a valley.", "The sums count the calculated bands' states within 1.2 eV of the band edges, with BoltzTraP2's limit on the Fermi function's argument (fd._FD_XMAX) set to 60. For the second set, our script finds the mean squared velocity at each energy in bins of 0.005 meV, on up to eight randomly shifted k-meshes.", "BoltzTraP2 interpolated the bands from 405 k-points that symmetry leaves distinct, and misses further points near the edges by about 3 meV. The crystal's lattice planes lie up to 12.0 Å apart, so each k-point near a band edge was put on a line of 16 across the zone, at right angles to those planes. As a check, the sums were repeated with lines of half as many, and with a Fourier series that is smoother from one line to the next, each time with other random shifts. That changes the given tables of Seebeck coefficients and conductivities by 4% or less, with a coefficient's size taken as at least 86 μV/K and at most 500.", "The values without an axis are for grains of all orientations side by side. It can conduct under 5% as well along c as it does at best, so the coefficient there is of little use.", "The remaining notes are on the crystal's structure and ground state.", "The crystal's relaxation moved far from the starting structure."]}, "run_times": {"this_property": ["r²SCAN+SOC single point with band energies, 4 runs (28 atoms, 24 k-points): from 31 s (bands at 8 k-points) to 2.1 min (bands at 58 k-points) on 16 vCPUs (Intel Xeon), summing to 6.0 min.", "Gaussian-process model of a hybrid's correction to the bands, 3 runs: 1 to 2 s each on 4 vCPUs (AMD EPYC), summing to 5 s.", "HSE06+SOC single point with band energies, 5 runs (28 atoms, 12 k-points, bands at 6 k-points, light settings): 2.0 to 5.1 min each on 32 vCPUs (Intel Xeon), summing to 15 min.", "r²SCAN+SOC single point with band energies, 5 runs (28 atoms, 24 k-points): from 2.3 min (bands at 62 k-points) to 4.7 min (bands at 63 k-points) on 16 vCPUs (Intel Xeon), summing to 19 min.", "BoltzTraP2, band interpolation and Boltzmann transport, 3 runs (28 atoms, 27 bands): from 19 s (225 irreducible k-points) to 24 s (405 irreducible k-points) on 4 vCPUs (AMD EPYC), summing to 66 s.", "BoltzTraP2, band interpolation and search for valleys (28 atoms, 27 bands, 99 irreducible k-points): 2 s on 4 vCPUs (AMD EPYC).", "Together these used 15 vCPU-hours."]}}